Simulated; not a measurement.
{"formula": "Fe2(HPO3)3", "space_group": "P6_3/m", "property": "phonon spectrum", "method": {"name": "harmonic phonons by finite displacements in r²SCAN+U", "program": "The DFT code for the forces and phonopy 4.13 for the dynamical matrices, with our own scripts for the force constants, their interpolation and the sums", "known_error": "In our tests of r²SCAN on magnetic insulators, mostly with a U, the highest optical frequency at Γ, without any longitudinal shift, was typically 1% from the measured one and at worst 35% (17 crystals), and the entropy, which lacks the spins' part, up to 22% too low (4). Those tests had phonopy's usual interpolation, and not this one, which hasn't been tested against measurement. It's least sure for the softest sound waves, which it can make too stiff or too soft, and so for the displacements, above all in layers, chains or molecules."}, "notes": ["The force constants are from frozen waves at 4 distinct wavevectors, on a superlattice that is at least 14 Å across.", "The LO–TO splitting is from Born charges and ε∞ found by perturbation theory with PBEsol+U, on the crystal as relaxed in PBEsol+U, with a U of 3.5 eV on Fe, so the longitudinal modes and the highest frequency are less sure than the rest.", "The sums over the modes are given whether or not the crystal survives to each temperature, and leave out anharmonicity, thermal expansion and the spins' part.", "An instability between the calculated wavevectors could be missed, as could a weak one to a uniform strain.", "The Debye temperature is that of a Debye spectrum with the same mean frequency, and can lie far from the usual one, which rests on the sound waves.", "The remaining notes are on the crystal's structure and ground state.", "In our tests on oxides, the gap in r²SCAN with a U missed measured ones by 0.5 eV on average, and was about as often too wide as too narrow.", "r²SCAN+U can choose the wrong magnetic order, or give one to a crystal that really has none."], "structure": {"cell": {"a": 8.055, "c": 7.4}, "sites": [["Fe", "4f", "1/3", "2/3", 0.0483], ["H", "6h", 0.0244, 0.1824, 0.25], ["P", "6h", 0.3554, 0.0465, 0.25], ["O", "6h", 0.1282, 0.5139, 0.25], ["O", "12i", 0.1632, 0.7308, 0.5779]], "relaxed_in": "r²SCAN+U (U = 2.5 eV on Fe)", "starting_structure": "a measured one from the Crystallography Open Database"}, "values": {"has_imaginary_modes": false, "highest_frequency_cm-1": 2519, "optical_frequencies_at_gamma_cm-1": [73, 92, 92, 97, 97, 121, 125, 125, 128, 128, 131, 131, 147, 185, 185, 185, 207, 210, 210, 211, 211, 219, 219, 230, 230, 243, 243, 246, 250, 250, 255, 255, 280, 354, 354, 358, 358, 367, 367, 370, 370, 380, 380, 394, 413, 443, 443, 445, 445, 457, 469, 493, 493, 511, 511, 511, 516, 538, 538, 544, 544, 557, 569, 969, 969, 980, 980, 1000, 1000, 1002, 1004, 1004, 1005, 1005, 1006, 1006, 1013, 1013, 1022, 1034, 1034, 1062, 1062, 1063, 1063, 1080, 1088, 1088, 1090, 1090, 1145, 1174, 1188, 2513, 2513, 2513, 2513, 2516, 2519], "frequencies_at_zone_boundary_cm-1": {"M": [32, 51, 58, 69, 84, 87, 87, 100, 102, 119, 123, 130, 131, 131, 133, 142, 174, 174, 186, 192, 194, 210, 214, 215, 217, 220, 222, 242, 249, 250, 255, 255, 259, 259, 271, 277, 350, 355, 355, 364, 374, 375, 377, 387, 388, 397, 398, 398, 438, 438, 448, 451, 458, 459, 493, 496, 501, 511, 516, 516, 542, 545, 553, 555, 560, 563, 973, 973, 984, 991, 999, 1000, 1003, 1006, 1007, 1007, 1007, 1008, 1011, 1014, 1016, 1017, 1026, 1035, 1063, 1063, 1068, 1077, 1087, 1087, 1092, 1094, 1154, 1157, 1163, 1178, 2513, 2513, 2514, 2515, 2516, 2519], "A": [63, 63, 63, 63, 110, 110, 110, 110, 121, 121, 121, 121, 131, 131, 141, 141, 153, 153, 196, 196, 196, 196, 197, 197, 238, 238, 238, 238, 241, 241, 259, 259, 259, 259, 291, 291, 358, 358, 358, 358, 365, 365, 372, 372, 372, 372, 421, 421, 439, 439, 439, 439, 463, 463, 500, 500, 500, 500, 531, 531, 542, 542, 542, 542, 564, 564, 974, 974, 974, 974, 999, 999, 999, 999, 1008, 1008, 1008, 1008, 1011, 1011, 1022, 1022, 1042, 1042, 1062, 1062, 1062, 1062, 1091, 1091, 1091, 1091, 1096, 1096, 1239, 1239, 2513, 2513, 2513, 2513, 2517, 2517], "L": [70, 70, 75, 75, 100, 100, 103, 103, 111, 111, 115, 115, 133, 133, 147, 147, 152, 152, 186, 186, 194, 194, 204, 204, 239, 239, 241, 241, 249, 249, 258, 258, 266, 266, 277, 277, 354, 354, 356, 356, 366, 366, 378, 378, 384, 384, 403, 403, 437, 437, 445, 445, 453, 453, 501, 501, 504, 504, 524, 524, 544, 544, 556, 556, 560, 560, 976, 976, 984, 984, 1000, 1000, 1004, 1004, 1006, 1006, 1010, 1010, 1010, 1010, 1014, 1014, 1030, 1030, 1064, 1064, 1070, 1070, 1088, 1088, 1094, 1094, 1096, 1096, 1225, 1225, 2513, 2513, 2514, 2514, 2517, 2517]}, "dispersion_cm-1": {"(ζ, 0, 0)": {"ζ = 0": [0, 0, 0, 73, 92, 92, 97, 97, 121, 125, 125, 128, 128, 131, 131, 147, 185, 185, 185, 207, 210, 210, 211, 211, "…", 2513, 2513, 2513, 2515, 2516, 2519], "ζ = 1/4*": [22, 34, 38, 71, 89, 90, 98, 100, 106, 123, 124, 128, 131, 131, 132, "…", 2513, 2513, 2515, 2516, 2519], "ζ = 1/2": [32, 51, 58, 69, 84, 87, 87, 100, 102, 119, 123, 130, 131, 131, 133, 142, "…", 2513, 2514, 2515, 2516, 2519]}, "(ζ, ζ, 0)": {"ζ = 0": [0, 0, 0, 73, 92, 92, 97, 97, 121, 125, 125, 128, 128, 131, 131, 147, 185, 185, 185, 207, 210, 210, 211, 211, "…", 2513, 2513, 2513, 2515, 2516, 2519], "ζ = 1/3*": [22, 62, 62, 74, 74, 81, 95, 95, 103, 125, 126, 130, 131, 131, 132, 132, 178, 178, 181, 191, 191, 208, "…", 1166, 1166, 2513, 2513, 2514, 2514, 2516, 2519], "ζ = 1/2": [32, 51, 58, 69, 84, 87, 87, 100, 102, 119, 123, 130, 131, 131, 133, 142, "…", 2513, 2514, 2515, 2516, 2519]}, "(0, 0, ζ)": {"ζ = 0": [0, 0, 0, 73, 92, 92, 97, 97, 121, 125, 125, 128, 128, 131, 131, 147, 185, 185, 185, 210, 210, 211, 211, 214, "…", 1242, 2513, 2513, 2513, 2513, 2516, 2519], "ζ = 1/4*": [33, 33, 76, 84, 84, 98, 103, 103, 118, 118, 125, 125, 126, 126, 126, 144, 188, 188, 190, 190, 193, 203, 203, "…", 1244, 2513, 2513, 2513, 2513, 2517, 2518], "ζ = 1/2": [63, 63, 63, 63, 110, 110, 110, 110, 121, 121, 121, 121, 131, 131, 141, 141, 153, 153, 196, 196, 196, 196, 197, 197, 238, 238, 238, 238, 241, 241, 259, 259, 259, 259, 291, 291, 358, 358, 358, 358, 365, 365, 372, 372, 372, 372, "…", 1091, 1091, 1091, 1091, 1096, 1096, 1239, 1239, 2513, 2513, 2513, 2513, 2517, 2517]}}, "density_of_states": {"bin_width_cm-1": 200, "percent_of_modes": [21, 25, 19, 0, 5, 23, 1, 0, 0, 0, 0, 0, 6]}, "mean_frequency_cm-1": 649, "mean_frequency_by_element_cm-1": {"Fe": 248, "H": 1448, "P": 586, "O": 492}, "debye_temperature_of_the_mean_frequency_K": 1244, "widest_gap_cm-1": 1269, "branch_groups": [{"branches": 36, "range_cm-1": [0, 291], "kinetic_energy_percent": {"O": 62, "Fe": 21, "P": 16}}, {"branches": 12, "range_cm-1": [348, 422], "kinetic_energy_percent": {"O": 51, "Fe": 32, "P": 14}}, {"branches": 6, "range_cm-1": [433, 469], "kinetic_energy_percent": {"O": 68, "P": 23}}, {"branches": 12, "range_cm-1": [493, 569], "kinetic_energy_percent": {"O": 68, "P": 26}}, {"branches": 18, "range_cm-1": [969, 1042], "kinetic_energy_percent": {"H": 56, "O": 29, "P": 15}}, {"branches": 12, "range_cm-1": [1061, 1244], "kinetic_energy_percent": {"O": 67, "P": 26}}, {"branches": 6, "range_cm-1": [2513, 2519], "kinetic_energy_percent": {"H": 97}}], "zero_point_energy_meV_per_atom": 120.6, "vibrational_free_energy_meV_per_atom": {"50 K": 120, "100 K": 119, "200 K": 112, "298 K": 99, "600 K": 32, "1000 K": -104}, "vibrational_entropy_J_per_K_mol_atoms": {"50 K": 1.2, "100 K": 4.0, "200 K": 9.9, "298 K": 15.0, "600 K": 27.1, "1000 K": 38.0}, "isochoric_heat_capacity_J_per_K_mol_atoms": {"50 K": 2.4, "100 K": 6.0, "200 K": 11.2, "298 K": 14.5, "600 K": 19.9, "1000 K": 22.5}, "isochoric_specific_heat_at_298_K_J_per_g_K": 0.701, "mean_on_site_force_constant_N_per_m": {"Fe": 272, "H": 159, "P": 954, "O": 347}, "rms_displacement_along_one_axis_at_298_K_Å": {"Fe": 0.101, "H": 0.172, "P": 0.094, "O": 0.122}, "rms_displacement_along_one_axis_at_0_K_Å": {"Fe": 0.044, "H": 0.131, "P": 0.045, "O": 0.064}, "rms_displacement_by_axis_at_298_K_Å": {"Fe": {"c": 0.075, "perpendicular to c": 0.112}, "H": {"c": 0.181, "perpendicular to c": 0.168}, "P": {"c": 0.088, "perpendicular to c": 0.098}, "O": {"c": 0.108, "perpendicular to c": 0.128}}}, "ground_state": {"method": "r²SCAN+U", "program": "dft", "energy_above_hull_meV_per_atom": 65, "magnetic_order": "antiferromagnetic"}, "notes_on_the_results": {"notes": ["For the interpolation, each force constant, apart from the dipoles' part, which is summed by Ewald's method, is shared among its pair's periodic images, with weights that fall as the seventh power of their distance, and the shares are then adjusted to meet Born and Huang's conditions of rotational invariance and zero stress. That leaves the modes at the superlattice's own wavevectors as they were calculated.", "The optical frequencies at Γ are without the shift of the longitudinal modes, which takes none above the highest.", "The zone's boundary is listed only where a wave doubles the cell. The softest mode there has 41% of its kinetic energy on O, 35% on Fe and 23% on P, and moves the atoms mostly perpendicular to c. H moves furthest.", "The forces are those of its calculated antiferromagnetic order at 0 K.", "The dispersion's lines are in the reciprocal axes of the conventional cell, and run from Γ up to the wave that doubles the primitive cell. A point with * is interpolated, which is least sure for the lowest branches, and can make a real mode imaginary, or an imaginary one real. At ζ = 0 the longitudinal modes have their shift for that direction. Only the lowest and the highest modes are listed, and … stands for the rest."]}, "run_times": {"this_property": ["r²SCAN+U single point, 86 runs (spin-polarised): from 17 s (34 atoms, 48 k-points) to 1.8 min (68 atoms, 24 k-points) on 16 vCPUs, summing to 75 min.", "PBEsol+U single point (34 atoms, 3×3×3 k-mesh, spin-polarised): 23 s on 4 vCPUs (AMD EPYC).", "PBEsol+U single point (34 atoms, 5×5×5 k-mesh, spin-polarised): 13 s on 16 vCPUs (AMD EPYC).", "PBEsol+U relaxation (34 atoms, 3×3×3 k-mesh, spin-polarised, 6 steps): 13 s on 16 vCPUs (AMD EPYC).", "PBEsol+U single point with band energies, 2 runs (34 atoms, 5×5×5 k-mesh, spin-polarised): 32 s (bands at 57 k-points) and 35 s (bands at 50 k-points) on 16 vCPUs (AMD EPYC).", "PBEsol+U DFPT permittivity and Born charges with their ground state (34 atoms, 4×4×4 k-mesh, further k-points of its own for the field's response, spin-polarised): 50 s on 16 vCPUs (AMD EPYC).", "phonopy, phonon spectrum and thermal properties from given force constants (34 atoms): 12 s on 4 vCPUs (AMD EPYC).", "phonopy, phonon spectrum and thermal properties from given force constants (34 atoms): 1.8 min on 1 vCPU (Intel Xeon).", "phonopy, phonon density of states from given force constants (34 atoms): 36 s on 1 vCPU (Intel Xeon).", "phonopy, phonon dispersion from given force constants (34 atoms): 2 s on 1 vCPU (Intel Xeon).", "Together these used 21 vCPU-hours."]}}